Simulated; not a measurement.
{"material": "amorphous Ga₅₉Al₂₃W₁₃Sn₅ oxide", "family": "amorphous oxide semiconductors", "design": {"base": "Ga", "second": "W", "second_percent": 13, "third": "Sn", "third_percent": 5, "fourth": "Al", "fourth_percent": 23}, "nominal_atomic_percent": {"Al": 8.46, "Ga": 21.69, "O": 63.24, "Sn": 1.84, "W": 4.78}, "method": "One cell of this glass, which learned potentials quenched from the melt and DFT then relaxed. One cell's values scatter about the glass's. Springs kept the hot anions from pairing. So fast a quench leaves more disorder than a real glass has, and the composition may really crystallise or unmix. VASP then calculated the cells in r²SCAN+rVV10 at one k-point, without spin. A cell counts as relaxed if no force is over 0.15 eV/Å. A learned potential proposes how the ions follow a strain or a field, and directions in which it slides are pinned. That can leave one cell's modulus a fifth too high. The moduli are Voigt's averages, an upper bound. Neighbours are counted within 1.32 times the cation's usual distance to its three nearest anions, and their means are over the cations. The mean bond length averages each kind of bond's median. The formation energy is from the elements' crystals and molecules, whose runs had their own cutoff and k-meshes, with no correction. The electrons' responses are plain r²SCAN's. The spectrum is of independent electrons on a finer mesh, with the empty bands raised by HSE06's shift. Tauc's line is fitted where α is 30,000 to 200,000 per cm, and no gap is given where it ends well below the cells' lowest transitions. The index is at 633 nm, from ε∞ in a finite field, with that spectrum's dispersion.", "check_against_measurements": {"summary": "Against measurements on dense films and bulk glasses of oxides and oxynitrides, this method's mean error, and its root-mean-square error in a change, were: density 1% low and 5% (45 cases); Young's modulus 18% low and 21% (29 cases); index 1% high and 3% (34 cases); dielectric constant κ 3% low and 37% (76 cases); Tauc gap 13% low and 23% (31 cases, and 1 with no value). Over amorphous materials of all sorts, they were 1% high and 2% for 50 bond lengths, and 1% high and 13% for 53 coordination numbers. No formation energy or thermal conductivity was compared.", "properties": {"density": {"bar": "met", "least_change_taken_as_resolved": "12%"}, "Young's modulus": {"bar": "missed, with an error in a change of 21% (23% among films), against a bar of 11% and 64% for predicting no change", "least_change_taken_as_resolved": "26%"}, "refractive index": {"bar": "missed, with an error in a change of 4.1% among films, against a bar of 3.5% and 19% for predicting no change", "least_change_taken_as_resolved": "7%"}, "dielectric constant κ": {"bar": "missed, with an error in a change of 37% (45% among films), against a bar of 15% and 90% for predicting no change", "least_change_taken_as_resolved": "57%"}, "mean bond length": {"bar": "missed, with an error in a change of 2.7% among films, against a bar of 2% and 22% for predicting no change", "least_change_taken_as_resolved": "4%"}, "mean coordination number": {"bar": "missed, with an error in a change of 13% (15% among films), against a bar of 10% and 69% for predicting no change", "least_change_taken_as_resolved": "17%"}}}, "atoms_in_the_cell": {"Al": 8, "Ga": 22, "O": 64, "Sn": 2, "W": 5}, "density_g_per_cm3": 5.184, "youngs_modulus_gpa": 101.683, "mean_coordination": 4.838, "mean_bond_length_angstrom": 1.878, "formation_energy_ev_per_atom": -2.272, "static_dielectric_constant": 10.542, "refractive_index": 1.862, "tauc_gap_ev": 4.523, "bulk_modulus_gpa": 91.262, "shear_modulus_gpa": 38.683, "electronic_dielectric_constant": 3.358, "hse06_gap_between_levels_at_gamma_ev": 4.253, "failures": [], "structure_from_the_learned_potential": {"cubic_cell_side_angstrom": 10.803, "positions_angstrom": {"Al": [[3.669, 7.88, 2.498], [0.289, 0.656, 2.412], [1.047, 0.956, 10.227], [0.542, 8.147, 2.996], [1.614, 6.306, 8.754], [0.689, 4.368, 6.446], [5.462, 6.553, 4.8], [10.067, 5.02, 10.383]], "Ga": [[6.207, 2.489, 0.672], [1.981, 6.165, 0.855], [2.4, 5.469, 3.87], [0.609, 7.273, 5.94], [2.2, 3.337, 1.389], [1.524, 1.476, 7.299], [8.797, 9.113, 2.518], [8.436, 6.758, 4.524], [7.082, 6.176, 9.333], [1.685, 8.91, 0.281], [9.218, 5.589, 7.451], [4.56, 5.442, 7.716], [6.423, 4.182, 3.162], [2.355, 9.101, 8.352], [1.122, 10.471, 5.139], [7.17, 0.357, 6.81], [4.204, 0.01, 6.64], [9.373, 2.024, 6.118], [5.871, 9.406, 4.062], [7.67, 1.19, 3.362], [3.15, 3.327, 9.5], [4.956, 5.473, 0.377]], "O": [[9.584, 4.498, 1.192], [3.385, 2.125, 2.148], [2.169, 7.286, 3.388], [2.214, 10.497, 6.681], [5.439, 2.961, 4.112], [3.769, 6.65, 1.262], [8.899, 5.886, 9.433], [1.675, 4.93, 2.196], [6.939, 5.621, 4.144], [5.037, 6.863, 6.589], [1.434, 10.062, 9.663], [3.975, 0.167, 0.446], [4.242, 5.328, 4.353], [8.529, 1.479, 7.785], [3.062, 1.617, 8.553], [9.472, 7.496, 3.192], [4.077, 9.765, 8.28], [5.505, 5.207, 9.306], [0.275, 5.508, 7.78], [8.179, 8.92, 0.794], [7.45, 6.183, 7.407], [7.948, 9.593, 7.241], [0.095, 1.032, 5.891], [1.703, 2.622, 10.527], [9.746, 3.797, 6.494], [7.503, 10.039, 3.435], [5.62, 0.983, 7.573], [1.363, 5.662, 5.414], [3.371, 4.436, 0.217], [0.747, 7.632, 1.235], [8.011, 3.224, 3.134], [4.503, 10.567, 3.292], [4.862, 7.884, 3.768], [9.539, 1.405, 3.019], [5.374, 8.805, 1.378], [2.402, 7.671, 9.784], [7.834, 1.338, 5.299], [1.466, 0.365, 1.091], [0.566, 8.74, 4.808], [5.572, 9.815, 5.858], [1.556, 7.693, 7.46], [2.528, 3.536, 4.215], [10.503, 9.752, 2.514], [3.778, 1.432, 5.514], [2.749, 9.204, 1.807], [1.722, 0.345, 3.54], [10.012, 0.936, 10.797], [10.285, 4.408, 3.948], [6.528, 1.311, 1.961], [4.948, 2.44, 10.14], [7.725, 2.295, 10.311], [6.991, 7.833, 5.045], [1.861, 3.135, 6.669], [9.607, 6.71, 5.943], [6.416, 7.964, 9.058], [2.909, 5.072, 8.447], [9.934, 3.52, 9.455], [0.881, 5.609, 10.272], [6.515, 6.72, 0.321], [0.581, 2.521, 2.178], [5.984, 4.223, 1.387], [0.249, 1.341, 8.626], [6.298, 10.319, 10.089], [4.683, 3.932, 6.666]], "Sn": [[6.658, 8.144, 7.033], [4.724, 0.612, 9.375]], "W": [[3.988, 3.176, 5.169], [9.246, 1.9, 9.461], [3.286, 0.326, 2.095], [6.54, 8.697, 0.094], [9.811, 3.418, 2.637]]}}, "structure_relaxed_by_dft": {"cubic_cell_side_angstrom": 10.798, "positions_angstrom": {"Al": [[3.684, 7.888, 2.495], [0.299, 0.662, 2.404], [1.043, 0.965, 10.224], [0.548, 8.134, 2.992], [1.614, 6.298, 8.748], [0.692, 4.368, 6.44], [5.46, 6.544, 4.804], [10.06, 5.017, 10.374]], "Ga": [[6.194, 2.487, 0.668], [1.988, 6.173, 0.834], [2.401, 5.464, 3.858], [0.612, 7.268, 5.937], [2.204, 3.345, 1.387], [1.525, 1.475, 7.293], [8.81, 9.105, 2.513], [8.44, 6.741, 4.52], [7.085, 6.18, 9.344], [1.676, 8.923, 0.284], [9.212, 5.572, 7.449], [4.57, 5.441, 7.714], [6.407, 4.17, 3.177], [2.352, 9.096, 8.343], [1.112, 10.463, 5.131], [7.164, 0.357, 6.811], [4.203, 0.001, 6.643], [9.358, 2.03, 6.112], [5.881, 9.393, 4.064], [7.661, 1.191, 3.352], [3.14, 3.338, 9.485], [4.959, 5.477, 0.386]], "O": [[9.589, 4.49, 1.186], [3.395, 2.127, 2.14], [2.175, 7.289, 3.38], [2.208, 10.473, 6.683], [5.439, 2.927, 4.119], [3.777, 6.654, 1.27], [8.904, 5.902, 9.429], [1.659, 4.941, 2.187], [6.936, 5.613, 4.155], [5.026, 6.87, 6.583], [1.438, 10.073, 9.651], [3.978, 0.164, 0.443], [4.253, 5.306, 4.342], [8.521, 1.469, 7.775], [3.042, 1.609, 8.555], [9.485, 7.481, 3.186], [4.083, 9.756, 8.292], [5.505, 5.205, 9.312], [0.286, 5.505, 7.769], [8.189, 8.921, 0.781], [7.432, 6.178, 7.408], [7.951, 9.583, 7.259], [0.101, 1.044, 5.876], [1.688, 2.629, 10.517], [9.742, 3.803, 6.499], [7.512, 10.031, 3.433], [5.609, 0.995, 7.576], [1.367, 5.657, 5.406], [3.364, 4.445, 0.221], [0.74, 7.632, 1.233], [8.003, 3.206, 3.112], [4.514, 10.557, 3.303], [4.854, 7.874, 3.781], [9.542, 1.405, 3.019], [5.362, 8.795, 1.392], [2.401, 7.661, 9.788], [7.817, 1.333, 5.289], [1.478, 0.369, 1.085], [0.568, 8.732, 4.798], [5.583, 9.812, 5.866], [1.564, 7.68, 7.458], [2.522, 3.53, 4.194], [10.519, 9.751, 2.511], [3.763, 1.418, 5.515], [2.75, 9.206, 1.814], [1.738, 0.349, 3.533], [10.022, 0.963, 0.022], [10.265, 4.419, 3.955], [6.507, 1.283, 1.947], [4.932, 2.455, 10.121], [7.712, 2.28, 10.305], [6.993, 7.83, 5.05], [1.871, 3.137, 6.65], [9.6, 6.716, 5.951], [6.4, 7.969, 9.066], [2.91, 5.068, 8.442], [9.907, 3.53, 9.432], [0.875, 5.604, 10.256], [6.52, 6.725, 0.342], [0.592, 2.515, 2.192], [5.976, 4.219, 1.393], [0.231, 1.337, 8.622], [6.293, 10.328, 10.094], [4.678, 3.935, 6.655]], "Sn": [[6.657, 8.138, 7.039], [4.715, 0.619, 9.375]], "W": [[3.974, 3.165, 5.167], [9.244, 1.894, 9.457], [3.291, 0.322, 2.105], [6.535, 8.702, 0.105], [9.813, 3.416, 2.635]]}}, "run_times": ["melt and quench on the learned potential PET-MAD-S 1.6 (with VASP's single points, to correct its pressure), 6 runs (97 to 101 atoms): 1,583 to 5,340 s each on 16 vCPUs (AMD EPYC, Intel Xeon).", "r²SCAN+rVV10 relaxation in VASP, 6 runs (97 to 101 atoms): 800 to 1,740 s each on 16 vCPUs (AMD EPYC, Intel Xeon).", "r²SCAN response to a field in VASP, 4 runs (97 to 101 atoms): 1,374 to 4,107 s each on 16 vCPUs (AMD EPYC, Intel Xeon).", "r²SCAN+rVV10 force constants in VASP, 4 runs (97 to 101 atoms): 1,014 to 1,884 s each on 16 vCPUs (AMD EPYC, Intel Xeon).", "r²SCAN+rVV10 elastic constants in VASP, 6 runs (97 to 101 atoms): 1,855 to 2,803 s each on 16 vCPUs (AMD EPYC).", "HSE06 levels in VASP, 4 runs (97 to 101 atoms): 244 to 358 s each on 16 vCPUs (AMD EPYC, Intel Xeon).", "r²SCAN optical spectrum in VASP, 4 runs (97 to 101 atoms): 1,705 to 2,801 s each on 16 vCPUs (AMD EPYC, Intel Xeon)."]}